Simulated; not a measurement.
{"formula": "Ba5AuN", "space_group": "C2/c", "property": "Bader charges", "method": {"name": "r²SCAN, with Bader's analysis of the density", "program": "our DFT code", "known_error": "In our tests on over 100 crystals, our DFT code's and VASP's mean charges of an element differed by 0.01 e in the median, and by about 0.3 e at most, in perchlorates, where our DFT code's match a calculation with all the electrons."}, "notes": ["Sites are numbered by element in the order of the structure's list, and are given only where an element's atoms differ by 0.05 e or more.", "A Bader charge is not an oxidation state: in a salt it's usually smaller, and in an alloy it also counts how the atoms share the space.", "Our own script averages the atoms' charges, and gives any maximum of the density on a bond between two like atoms of a non-metal or metalloid to those atoms.", "Electrons between the atoms, as in an electride, count as an atom's unless the density has a maximum there.", "The values leave out spin–orbit coupling."], "structure": {"cell": {"a": 12.297, "b": 11.601, "c": 12.111, "beta": 119.47}, "sites": [["Ba", "4e", 0, 0.6672, 0.25], ["Ba", "8f", 0.0982, 0.2815, 0.1608], ["Ba", "8f", 0.1625, 0.0336, 0.4246], ["Au", "4c", 0.25, 0.25, 0], ["N", "4e", 0, 0.1512, 0.25]], "relaxed_in": "r²SCAN", "starting_structure": "a calculated one from the Alexandria database"}, "values": {"mean_charges_e": {"Ba": 0.74, "Au": -1.83, "N": -1.9}, "charges_of_unlike_sites_e": {"Ba1": 0.33, "Ba2": 0.77, "Ba3": 0.93}, "mean_basin_volumes_Å3": {"Ba": 57.6, "Au": 61.6, "N": 26.5}}, "ground_state": {"method": "r²SCAN", "program": "our DFT code", "energy_above_hull_meV_per_atom": 55, "magnetic_order": "none"}, "run_times": {"this_property": ["Our DFT code, r²SCAN single point with Bader charges (14 atoms, 128 k-points): 16 s on 16 vCPUs (AMD EPYC)."]}}